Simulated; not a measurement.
{"formula": "RhTe6Cl3", "space_group": "R-3c", "property": "Bader charges", "method": {"name": "r²SCAN+rVV10, with Bader's analysis of the density", "program": "our DFT code", "known_error": "In our tests on over 100 crystals, our DFT code's and VASP's mean charges of an element differed by 0.01 e in the median, and by about 0.3 e at most, in perchlorates, where our DFT code's match a calculation with all the electrons."}, "notes": ["A Bader charge is not an oxidation state: in a salt it's usually smaller, and in an alloy it also counts how the atoms share the space.", "Our own script averages the atoms' charges, and gives any maximum of the density on a bond between two like atoms of a non-metal or metalloid to those atoms.", "The values leave out spin–orbit coupling.", "The remaining notes are on the crystal's structure and ground state.", "In our tests on compounds of Rh, Ir, Pd, Pt or Au with oxygen or a halogen, the gap in r²SCAN+rVV10 was typically 30 to 50% narrower than HSE06's, which may itself be too wide.", "With spin–orbit coupling a gap in r²SCAN+rVV10 is usually too narrow, so it needn't be nearer the real one than the gap without."], "caution": "The crystal's structure or ground state is in some doubt; see the notes after the results.", "structure": {"cell": {"a": 14.403, "c": 9.692}, "sites": [["Rh", "6a", 0, 0, 0.25], ["Te", "36f", 0.0782, 0.1766, 0.0941], ["Cl", "18e", 0.7318, 0, 0.25]], "relaxed_in": "r²SCAN+rVV10", "starting_structure": "a calculated one from the Materials Project"}, "values": {"mean_charges_e": {"Rh": -0.13, "Te": 0.31, "Cl": -0.59}, "mean_basin_volumes_Å3": {"Rh": 17.5, "Te": 30.1, "Cl": 30.7}}, "ground_state": {"method": "r²SCAN+rVV10", "program": "our DFT code", "energy_above_hull_meV_per_atom": 0, "magnetic_order": "none"}, "notes_on_the_results": {"notes": ["The remaining notes are on the crystal's structure and ground state.", "The ground state's band edges weren't searched for again with spin–orbit coupling, so its gap with that may be too wide."]}, "run_times": {"this_property": ["Our DFT code, r²SCAN+rVV10 single point with Bader charges (20 atoms, 80 k-points): 21 s on 16 vCPUs (AMD EPYC)."]}}